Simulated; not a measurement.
{"material": "amorphous Ni₅₀B₃₈W₁₂", "nominal_atomic_percent": {"B": 38.0, "Ni": 50.0, "W": 12.0}, "how_its_cells_were_made": "The learned potential PET-MAD-S 1.6 cooled 6 melts of about 100 atoms (starting temperature 3400 to 3800 K) at 93 to 100 K/ps, with its pressure corrected to DFT's, to 45% of their starting temperature, and then to 300 K in a few ps. VASP, in r²SCAN at one k-point, without spin, then relaxed each glass's atoms and volume at 0 K. So fast a quench leaves more disorder than a real glass has, and the composition may really crystallise or unmix.", "cell": "Number 3 of 6. One cell's values scatter about the glass's.", "atoms_in_the_cell": {"B": 38, "Ni": 50, "W": 12}, "structure": {"method": "A learned potential's quench, relaxed in r²SCAN by VASP.", "cubic_cell_side_angstrom": 9.805, "positions_angstrom": {"B": [[5.81, 8.0, 1.2], [3.97, 3.36, 6.14], [5.34, 0.76, 3.69], [1.15, 6.31, 7.5], [6.12, 2.16, 0.09], [8.88, 9.17, 4.83], [2.98, 9.68, 6.86], [6.38, 3.55, 4.25], [4.15, 9.62, 2.74], [1.84, 9.03, 0.07], [5.6, 4.19, 6.3], [4.61, 6.5, 3.05], [4.74, 1.0, 9.22], [8.73, 9.24, 8.25], [4.16, 4.89, 9.13], [0.37, 9.59, 3.48], [8.95, 7.87, 0.84], [6.7, 1.25, 6.59], [5.62, 9.13, 8.65], [8.78, 3.15, 7.5], [1.13, 4.89, 0.45], [9.67, 2.61, 2.44], [7.79, 2.94, 9.04], [9.03, 6.24, 5.1], [1.35, 4.56, 7.0], [3.35, 3.44, 3.02], [8.08, 6.3, 3.33], [2.16, 7.76, 4.8], [5.72, 8.15, 5.48], [2.53, 3.24, 7.07], [8.09, 5.07, 1.96], [6.87, 0.69, 2.92], [8.0, 6.35, 6.65], [3.01, 2.64, 1.54], [9.57, 3.1, 4.38], [1.83, 6.07, 1.6], [5.48, 4.84, 8.0], [0.04, 0.82, 2.15]], "Ni": [[7.43, 4.56, 7.56], [6.26, 5.21, 2.77], [9.38, 7.82, 6.52], [8.58, 0.44, 6.51], [1.21, 1.71, 3.64], [9.36, 4.46, 6.07], [5.7, 8.34, 3.18], [9.69, 5.06, 3.6], [7.0, 8.44, 7.23], [4.55, 8.1, 7.07], [7.57, 7.61, 4.79], [3.19, 0.68, 1.03], [5.96, 6.28, 6.52], [7.01, 0.81, 8.57], [7.95, 3.43, 3.08], [9.36, 1.69, 8.64], [4.85, 0.67, 7.26], [0.92, 9.55, 7.83], [1.21, 6.14, 5.54], [1.12, 9.61, 5.39], [7.35, 6.87, 1.49], [8.68, 1.21, 3.93], [4.29, 2.86, 0.01], [7.32, 5.11, 4.96], [7.37, 8.68, 9.79], [1.05, 8.02, 1.65], [4.08, 7.08, 4.94], [3.5, 1.51, 3.45], [5.62, 0.2, 1.13], [2.3, 3.96, 8.99], [9.62, 6.07, 1.24], [5.37, 2.15, 5.27], [2.39, 6.25, 3.43], [9.12, 3.8, 0.8], [0.07, 4.99, 8.54], [8.4, 9.03, 2.5], [0.22, 7.58, 8.95], [7.87, 6.56, 8.69], [2.26, 7.84, 6.8], [1.12, 2.05, 0.8], [6.74, 0.05, 4.97], [7.74, 2.69, 5.69], [9.73, 9.68, 0.32], [4.16, 9.46, 5.01], [3.57, 9.07, 8.91], [5.87, 2.78, 7.81], [2.32, 9.1, 3.39], [3.01, 1.62, 5.85], [1.54, 3.96, 2.22], [0.19, 7.64, 3.96]], "W": [[2.02, 3.88, 4.86], [2.37, 1.49, 8.5], [5.32, 6.89, 9.17], [7.95, 1.6, 1.2], [4.47, 4.69, 4.39], [5.52, 2.64, 2.41], [3.92, 5.03, 1.52], [6.45, 4.47, 0.28], [3.6, 7.86, 1.53], [3.51, 5.44, 7.01], [2.49, 6.6, 9.33], [0.62, 2.11, 6.33]]}}, "density": {"method": "The volume that VASP's r²SCAN gave after the learned potential's quench.", "known_error": "Against 31 measured amorphous metals it was 3% high on average, and its root-mean-square error in a change was 9%.", "g_per_cm3": 9.78}, "resistivity": {"method": "Calculated by the Kubo–Greenwood formula, in r²SCAN without spin, by our plane-wave PAW DFT code, at 500 eV on a shifted 3×3×3 mesh. The formula's delta function is broadened to a half-width of 0.1 eV at 1/e of its height. The conductivity is averaged over the axes. The structure is VASP's relaxed one, with no thermal motion, so the temperature enters only by the Fermi function. Spin–orbit coupling, localisation beyond the cell, and a real sample's impurities, voids and surfaces are left out.", "known_error": "It narrowly missed our bar on 93 measured amorphous metals with under 40% of Mn, Fe and Co. It was about 10% low on average, and the root-mean-square error of the logarithm was 26% (32% among films), against 53% for one constant. By a split made afterwards, the 71 that are based on transition metals give 21% against 28%, with 83% of clearly different pairs in the right order, where our bar is 85%. All ten that measure over 300 µΩ cm came out at 0.4 to 0.7 of that. Only one of the 93 held nitrogen, and none was a boride or phosphide of an early transition metal.", "cautions": ["Some of these results are doubtful; see the notes after them."], "at_300_k_microohm_cm": 190.0, "at_other_broadenings_microohm_cm": {"0.05 eV": 205.0, "0.2 eV": 179.0, "0.4 eV": 174.0}, "notes_on_the_results": {"cautions": ["In this cell, the program found no broadening at which the conductivity is level at 300 K.", "Among the checked alloys that were calculated at 100 to 200 µΩ cm, one constant did as well as this method (22%), so a small difference from another such alloy may not be real."]}}, "density_of_states": {"method": "Our sums over the same levels, in r²SCAN without spin, by our plane-wave PAW DFT code, each broadened by exp(−x²/s²) with s = 0.15 eV, and counting both spins.", "known_error": "It wasn't checked against measurements. A measured Sommerfeld coefficient is larger than the bare one, by the electrons' coupling to vibrations and spins.", "at_the_fermi_level_per_ev_and_atom": 0.47}, "run_times": ["r²SCAN ground state and Kubo–Greenwood sums in our DFT code (100 atoms): 104 s on 16 vCPUs (AMD EPYC)."]}